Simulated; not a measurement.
{"formula": "MnIn2Br4", "space_group": "Fddd", "property": "altermagnetism and spin splitting", "method": {"name": "r²SCAN+U+rVV10 (U = 1.7 eV on Mn)", "program": "dft", "known_error": "Its classing of a given order agreed with a second analysis for all 137 antiferromagnets in our tests, so it is as sure as the calculated order and structure."}, "notes": ["These values belong to the calculated collinear order, which may well not be the real one, and another order would have others.", "In the calculated order, spins are opposed in half of the Mn–Mn pairs at 5.94 Å and in all at 7.75 Å. The real crystal's pattern can be another.", "The remaining notes are on the crystal's structure and ground state.", "In our tests on five chlorides and bromides, the gap in r²SCAN with a U was up to 1.5 eV too narrow.", "r²SCAN+U+rVV10 can choose the wrong magnetic order, or give one to a crystal that really has none."], "structure": {"origin_choice": 2, "cell": {"a": 8.78, "b": 12.785, "c": 17.982}, "sites": [["Mn", "8a", 0.125, 0.125, 0.125], ["In", "16f", 0.125, 0.4511, 0.125], ["Br", "32h", 0.0252, 0.2506, 0.4533]], "relaxed_in": "r²SCAN+U+rVV10 (U = 1.7 eV on Mn)", "starting_structure": "a calculated one from the Alexandria database"}, "values": {"is_altermagnet": false, "largest_spin_moment_within_a_sphere_μB": 4.4}, "ground_state": {"method": "r²SCAN+U+rVV10", "program": "dft", "energy_above_hull_meV_per_atom": 94, "magnetic_order": "antiferromagnetic"}, "notes_on_the_results": {"notes": ["It isn't an altermagnet, since a translation takes one spin's atoms to the other's, which makes the two spins' bands the same at every k-point. None of the orders that were searched is one."]}}